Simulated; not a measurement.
{"formula": "Hf2VAuN", "space_group": "P4/mmm", "property": "Mössbauer parameters", "of": {"nucleus": "197Au"}, "method": {"name": "r²SCAN", "program": "dft", "known_error": "Those of linear gold(I) were 11 to 38% too small, and those of square-planar gold(III) up to 1.9 mm/s off, most of all where the measured one is near zero. These runs use the DFT code's usual PAW data, as the ground state did."}, "notes": ["The hyperfine field rests on the calculated magnetic order, leaves out its orbital and dipolar parts, which can be as large, and isn't given as a value. It has hardly been tested at this nucleus, and may be several times off.", "Spin–orbit coupling is left out, which can move the gradients at and beside Hf and Au. In our tests it moved some heavy elements' by next to nothing, and Bi's in Bi₂Se₃ by over half.", "The gradients are those of the magnetic state, whose order, uneven filling of the orbitals or slight distortion can give a site a gradient or an asymmetry that the structure's symmetry forbids.", "The line was fitted to shifts from −1.47 to +2.45 mm/s, so one outside that range may be further off.", "The remaining notes are on the crystal's structure and ground state.", "r²SCAN can give a metal moments that are too large, or that the real one lacks, and can choose the wrong order."], "values": {"sites": {"Au": {"isomer_shift_mm_per_s": null, "quadrupole_splitting_mm_per_s": -0.96, "Vzz_1e21_V_per_m2": -9.02, "asymmetry": 0, "Vzz_axis": "along c", "contact_hyperfine_field_T": null}}}, "structure": {"cell": {"a": 4.385, "c": 4.05}, "sites": [["Hf", "2e", 0, 0.5, 0.5], ["V", "1a", 0, 0, 0], ["Au", "1c", 0.5, 0.5, 0], ["N", "1b", 0, 0, 0.5]], "relaxed_in": "r²SCAN", "starting_structure": "a calculated one from the Alexandria database"}, "ground_state": {"method": "r²SCAN", "program": "dft", "energy_above_hull_meV_per_atom": 32, "magnetic_order": "antiferromagnetic"}, "notes_on_the_results": {"notes": ["The parameters are for atoms at rest. Velocities are for the γ ray of 77.3 keV. The splitting has the sign of eQVzz, for the ground level's tabulated quadrupole moment Q of +547 mb (Stone, IAEA, INDC(NDS)-0833, 2021).", "At Au the isomer shift comes out as +4.20 mm/s.", "At Au the calculation gives a contact hyperfine field of size 33.0 T.", "By Löwdin's projections in the DFT code, Au's d orbitals hold 9.46 electrons, and dxy + dx²−y² − (dxz + dyz)/2 − dz² is +0.01, with z along the axis of Vzz. These counts move charge from anions to cations, so they compare only between sites with like neighbours, and to about 0.03 electron. A positive imbalance makes Vzz more positive, but uneven p orbitals, which aren't counted, often outweigh it.", "The isomer shift is against a source in Pt, from the density at the nucleus by a straight line that is fitted to the measured shifts of 12 sites. It misses those by nearly a fifth of their range, so the shift isn't given as a value."]}, "run_times": {"this_property": ["r²SCAN single point with electric field gradients (10 atoms, 2,366 k-points, spin-polarised): 2.0 min on 16 vCPUs (Intel Xeon).", "r²SCAN single point with electric field gradients on a coarser k-mesh as a check (10 atoms, 1,210 k-points, spin-polarised): 1.8 min on 4 vCPUs (Intel Xeon).", "r²SCAN single point (10 atoms, 576 k-points, spin-polarised): 26 s on 16 vCPUs (AMD EPYC).", "Together these used 47 vCPU-minutes."]}}